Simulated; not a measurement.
{"formula": "FeAlO3", "space_group": "Pna2_1", "property": "magnetic ground state among collinear orders", "method": {"name": "r²SCAN+U (U = 2.5 eV on Fe)", "program": "dft", "known_error": "On oxides and halides with a U in our tests, it told rightly whether a magnet has a net moment or is an antiferromagnet in 158 of 184, missed measured ordered moments by 0.3 μB on average, and gave an order to 10 of 11 that really have none. Its competing phases and elements may have used one too. Put on one zero, their energies agreed within 0.13 meV per atom in nine of ten, but about one magnetic run in fifty ended in another state."}, "notes": ["The moments are spins alone, and a site's is that within a sphere whose radius is about 0.4 of its atom's shortest bond.", "A label such as Fe1 counts that element's sites, in the structure's order.", "In our tests on oxides, the gap in r²SCAN with a U missed measured ones by 0.5 eV on average, and was about as often too wide as too narrow."], "caution": "Some of these results are doubtful; see the notes after them.", "structure": {"cell": {"a": 4.976, "b": 8.562, "c": 9.287}, "sites": [["Fe", "4a", 0.1662, 0.0317, 0], ["Fe", "4a", 0.1843, 0.3498, 0.2189], ["Al", "4a", 0.1674, 0.345, 0.7964], ["Al", "4a", 0.181, 0.663, 0.9941], ["O", "4a", -0.0007, 0.1751, 0.8555], ["O", "4a", 0.0008, 0.5103, 0.8701], ["O", "4a", 0.0134, 0.8208, 0.8823], ["O", "4a", 0.1466, 0.3334, 0.6041], ["O", "4a", 0.1639, 0.6687, 0.6272], ["O", "4a", 0.1648, 0.0062, 0.5995]], "relaxed_in": "r²SCAN+U (U = 2.5 eV on Fe)", "starting_structure": "a calculated one from the Materials Project"}, "values": {"magnetic_order": "ferrimagnetic", "kind_of_order_is_decided_in_this_method": true, "net_moment_μB_per_formula_unit": 0.0, "site_moments_μB": {"Fe1": 3.84, "Fe2": -3.86, "O1": 0.08, "O3": -0.05, "O4": 0.06, "O5": -0.08}, "list_of_orders": [{"order": "the ground state's order (spins opposed in none of the Fe2–Fe2 pairs at 3.04 Å, all of the Fe1–Fe2 pairs at 3.11 Å, all at 3.30 Å and all at 4.55 Å)", "energy_meV_per_magnetic_atom": -165}, {"order": "spins opposed in none of the Fe2–Fe2 pairs at 3.04 Å, half of the Fe1–Fe2 pairs at 3.11 Å, all at 3.30 Å and half at 4.55 Å", "energy_meV_per_magnetic_atom": -161}, {"order": "spins opposed in none of the Fe2–Fe2 pairs at 3.04 Å, none of the Fe1–Fe2 pairs at 3.11 Å, all at 3.30 Å and none at 4.55 Å", "energy_meV_per_magnetic_atom": -157}, {"order": "parallel spins", "energy_meV_per_magnetic_atom": 0}]}, "measured": ["Measured: saturation moment per atom 0.08 μB (orthorhombic, powder, approximate, spontaneous magnetization per Fe)."], "ground_state": {"method": "r²SCAN+U", "program": "dft", "energy_above_hull_meV_per_atom": 21}, "notes_on_the_results": {"notes": ["By their coarse meshes of k-points, the list's energies can be several meV off.", "Its opposed Fe moments are equal, as in an antiferromagnet, and it counts as ferrimagnetic only because no symmetry relates their sites. Spins are parallel out to 3.02 Å, and opposed in all of the Fe1–Fe2 pairs at 3.13 Å and in all at 3.30 Å. The pairs that O bridges at over 140° are Fe–O–Fe at 4.53 Å (165°), all opposed.", "This is the lowest state found from 47 collinear starts. The list's distances and energies, per Fe, are from rougher runs with fewer k-points, on the structure relaxed from parallel spins. With the two compared states relaxed and with the full k-points, this state lies 174 meV per Fe below parallel spins. The list leaves out further states, from −141 up."]}}